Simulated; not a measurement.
{"material": "amorphous Si₅₁B₃₂Al₁₇ oxynitride with 9% N", "family": "silicate glasses and oxynitrides", "design": {"base": "Si", "second": "Al", "second_percent": 17, "third": "B", "third_percent": 32, "fourth": null, "fourth_percent": 0, "nitrogen": 9}, "nominal_atomic_percent": {"Al": 6.34, "B": 11.94, "N": 5.64, "O": 57.04, "Si": 19.03}, "method": "One cell of this glass, which learned potentials quenched from the melt and DFT then relaxed. One cell's values scatter about the glass's. Springs kept the hot anions from pairing. So fast a quench leaves more disorder than a real glass has, and the composition may really crystallise or unmix. VASP then calculated the cells in r²SCAN+rVV10 at one k-point, without spin. A cell counts as relaxed if no force is over 0.15 eV/Å. A learned potential proposes how the ions follow a strain or a field, and directions in which it slides are pinned. That can leave one cell's modulus a fifth too high. The moduli are Voigt's averages, an upper bound. Neighbours are counted within 1.32 times the cation's usual distance to its three nearest anions, and their means are over the cations. The mean bond length averages each kind of bond's median. The formation energy is from the elements' crystals and molecules, whose runs had their own cutoff and k-meshes, with no correction. The electrons' responses are plain r²SCAN's. The spectrum is of independent electrons on a finer mesh, with the empty bands raised by HSE06's shift. Tauc's line is fitted where α is 30,000 to 200,000 per cm, and no gap is given where it ends well below the cells' lowest transitions. The index is at 633 nm, from ε∞ in a finite field, with that spectrum's dispersion.", "check_against_measurements": {"summary": "Against measurements on dense films and bulk glasses of oxides and oxynitrides, this method's mean error, and its root-mean-square error in a change, were: density 1% low and 5% (45 cases); Young's modulus 18% low and 21% (29 cases); index 1% high and 3% (34 cases); dielectric constant κ 3% low and 37% (76 cases); Tauc gap 13% low and 23% (31 cases, and 1 with no value). Over amorphous materials of all sorts, they were 1% high and 2% for 50 bond lengths, and 1% high and 13% for 53 coordination numbers. No formation energy or thermal conductivity was compared.", "properties": {"density": {"bar": "met", "least_change_taken_as_resolved": "12%"}, "Young's modulus": {"bar": "missed, with an error in a change of 21% (23% among films), against a bar of 11% and 64% for predicting no change", "least_change_taken_as_resolved": "26%"}, "refractive index": {"bar": "missed, with an error in a change of 4.1% among films, against a bar of 3.5% and 19% for predicting no change", "least_change_taken_as_resolved": "7%"}, "dielectric constant κ": {"bar": "missed, with an error in a change of 37% (45% among films), against a bar of 15% and 90% for predicting no change", "least_change_taken_as_resolved": "57%"}, "Tauc gap": {"bar": "missed, with an error in a change of 23%, against a bar of 9% and 39% for predicting no change", "least_change_taken_as_resolved": "26%"}, "mean bond length": {"bar": "missed, with an error in a change of 2.7% among films, against a bar of 2% and 22% for predicting no change", "least_change_taken_as_resolved": "4%"}, "mean coordination number": {"bar": "missed, with an error in a change of 13% (15% among films), against a bar of 10% and 69% for predicting no change", "least_change_taken_as_resolved": "17%"}}}, "caution": "Some of these results are doubtful; see the notes after them.", "atoms_in_the_cell": {"Al": 6, "B": 12, "N": 6, "O": 56, "Si": 19}, "density_g_per_cm3": 2.088, "youngs_modulus_gpa": 56.35, "mean_coordination": 3.622, "mean_bond_length_angstrom": 1.582, "formation_energy_ev_per_atom": -2.642, "bulk_modulus_gpa": 35.888, "shear_modulus_gpa": 22.753, "failures": [], "structure_from_the_learned_potential": {"cubic_cell_side_angstrom": 11.251, "positions_angstrom": {"Al": [[2.815, 3.959, 4.32], [10.008, 3.603, 4.954], [6.398, 10.579, 9.73], [5.447, 3.394, 6.15], [3.884, 8.381, 6.626], [0.662, 2.264, 2.728]], "B": [[1.418, 10.277, 0.74], [6.228, 0.788, 0.183], [2.378, 6.083, 3.134], [7.471, 7.624, 6.392], [7.067, 9.595, 4.916], [10.935, 0.087, 4.357], [9.355, 5.108, 9.234], [1.447, 5.765, 0.795], [4.692, 4.62, 2.463], [3.812, 11.123, 3.698], [9.032, 1.233, 6.241], [8.553, 11.091, 0.522]], "N": [[1.272, 5.62, 2.149], [0.567, 9.343, 0.894], [7.293, 6.2, 6.339], [11.204, 4.489, 6.042], [1.554, 5.854, 10.789], [10.74, 5.127, 8.904]], "O": [[2.051, 2.661, 3.629], [3.558, 5.088, 3.114], [5.256, 0.183, 10.756], [0.547, 2.707, 7.947], [9.704, 10.69, 4.295], [10.718, 6.148, 4.005], [7.476, 8.293, 7.585], [9.444, 9.023, 2.264], [7.32, 10.079, 3.664], [2.311, 8.907, 6.948], [6.257, 10.363, 5.752], [3.708, 9.821, 3.349], [8.806, 5.48, 10.436], [7.519, 0.329, 10.948], [6.027, 4.056, 7.596], [9.863, 2.002, 5.539], [6.131, 1.689, 1.163], [7.511, 6.892, 1.068], [7.576, 8.39, 5.248], [0.106, 0.735, 3.273], [5.914, 4.391, 4.856], [5.241, 1.532, 6.36], [5.365, 7.885, 2.552], [1.937, 5.559, 4.557], [3.672, 3.139, 5.66], [5.51, 5.389, 1.742], [8.546, 0.163, 1.843], [10.906, 9.277, 7.27], [10.787, 3.659, 3.229], [9.469, 0.225, 7.064], [1.745, 5.118, 8.067], [0.934, 7.55, 8.777], [9.404, 10.232, 11.191], [2.779, 7.398, 3.048], [0.916, 2.206, 1.002], [8.504, 4.34, 4.718], [7.664, 1.403, 6.149], [4.872, 8.189, 7.964], [3.399, 0.309, 4.954], [4.414, 7.979, 5.063], [8.467, 4.656, 8.282], [6.473, 0.056, 8.196], [3.553, 2.218, 0.705], [0.56, 7.182, 6.161], [9.761, 5.503, 1.601], [9.858, 7.653, 0.086], [0.389, 11.193, 5.54], [0.634, 0.16, 8.209], [6.453, 6.317, 8.95], [4.334, 0.755, 2.824], [2.052, 1.694, 9.86], [2.761, 1.344, 7.342], [7.182, 6.294, 3.575], [2.289, 11.215, 0.567], [4.864, 3.294, 2.685], [6.497, 8.888, 9.911]], "Si": [[6.301, 7.91, 8.664], [10.906, 5.239, 2.675], [0.893, 8.248, 7.324], [1.501, 1.495, 8.373], [7.258, 5.307, 4.847], [3.592, 1.493, 6.009], [0.364, 4.283, 7.664], [8.795, 10.295, 3.025], [4.083, 8.25, 3.506], [6.408, 6.673, 2.228], [7.038, 5.288, 7.826], [8.951, 6.386, 0.494], [4.669, 1.956, 1.825], [10.201, 9.055, 0.803], [10.97, 10.855, 6.991], [0.967, 5.998, 9.262], [2.149, 1.586, 0.209], [6.496, 0.422, 6.675], [0.445, 5.889, 5.276]]}}, "structure_relaxed_by_dft": {"cubic_cell_side_angstrom": 11.28, "positions_angstrom": {"Al": [[2.802, 3.981, 4.354], [10.043, 3.61, 4.964], [6.418, 10.601, 9.739], [5.458, 3.404, 6.161], [3.896, 8.41, 6.647], [0.663, 2.286, 2.744]], "B": [[1.396, 10.291, 0.742], [6.224, 0.761, 0.176], [2.383, 6.097, 3.138], [7.479, 7.642, 6.395], [7.074, 9.622, 4.916], [10.961, 0.101, 4.368], [9.386, 5.126, 9.261], [1.456, 5.781, 0.799], [4.7, 4.625, 2.476], [3.823, 11.146, 3.718], [9.061, 1.234, 6.255], [8.579, 11.114, 0.519]], "N": [[1.272, 5.643, 2.157], [0.59, 9.315, 0.916], [7.298, 6.217, 6.343], [11.242, 4.503, 6.052], [1.587, 5.85, 10.819], [10.776, 5.129, 8.932]], "O": [[2.047, 2.676, 3.66], [3.562, 5.087, 3.137], [5.257, 0.173, 10.75], [0.555, 2.718, 7.948], [9.716, 10.754, 4.297], [10.751, 6.178, 4.017], [7.508, 8.309, 7.593], [9.474, 9.071, 2.268], [7.34, 10.11, 3.667], [2.322, 8.916, 6.991], [6.261, 10.401, 5.746], [3.723, 9.841, 3.377], [8.847, 5.502, 10.468], [7.52, 0.279, 10.978], [6.05, 4.074, 7.598], [9.885, 2.012, 5.55], [6.132, 1.649, 1.171], [7.531, 6.899, 1.079], [7.565, 8.411, 5.25], [0.116, 0.754, 3.287], [5.946, 4.378, 4.856], [5.254, 1.542, 6.374], [5.393, 7.909, 2.579], [1.937, 5.584, 4.571], [3.684, 3.153, 5.675], [5.513, 5.412, 1.766], [8.566, 0.171, 1.839], [10.947, 9.3, 7.296], [10.819, 3.681, 3.243], [9.51, 0.228, 7.083], [1.749, 5.131, 8.092], [0.927, 7.551, 8.807], [9.463, 10.275, 11.228], [2.803, 7.409, 3.051], [0.922, 2.239, 1.018], [8.548, 4.365, 4.749], [7.687, 1.392, 6.168], [4.908, 8.228, 7.965], [3.422, 0.31, 4.981], [4.414, 7.989, 5.086], [8.492, 4.689, 8.305], [6.475, 0.043, 8.202], [3.554, 2.2, 0.708], [0.567, 7.202, 6.185], [9.79, 5.53, 1.612], [9.871, 7.684, 0.098], [0.384, 11.217, 5.554], [0.646, 0.167, 8.227], [6.479, 6.343, 8.955], [4.325, 0.753, 2.834], [2.039, 1.714, 9.889], [2.778, 1.359, 7.371], [7.205, 6.297, 3.584], [2.24, 11.254, 0.56], [4.876, 3.295, 2.669], [6.532, 8.911, 9.93]], "Si": [[6.333, 7.938, 8.677], [10.936, 5.265, 2.686], [0.898, 8.26, 7.358], [1.505, 1.509, 8.392], [7.283, 5.312, 4.859], [3.599, 1.505, 6.027], [0.368, 4.298, 7.678], [8.813, 10.339, 3.027], [4.099, 8.268, 3.521], [6.426, 6.687, 2.242], [7.063, 5.308, 7.835], [8.975, 6.409, 0.5], [4.673, 1.947, 1.832], [10.243, 9.084, 0.81], [11.008, 10.878, 7.013], [0.969, 6.0, 9.303], [2.138, 1.599, 0.21], [6.504, 0.422, 6.681], [0.444, 5.914, 5.294]]}}, "notes_on_the_results": {"known_limit": "Over the 6 cells of amorphous Si₅₁B₃₂Al₁₇ oxynitride with 9% N, 5 of the 72 B atoms have only two neighbours. The learned potential's fast quench often leaves such atoms, so boron's coordination here, and the properties that depend on it, needn't be a real glass's."}, "run_times": ["melt and quench on the learned potential PET-MAD-S 1.6 (with VASP's single points, to correct its pressure), 6 runs (99 to 102 atoms): 7,510 to 9,007 s each on 4 vCPUs (AMD EPYC).", "r²SCAN+rVV10 relaxation in VASP, 6 runs (99 to 102 atoms): 261 to 1,174 s each on 16 vCPUs (AMD EPYC, Intel Xeon).", "r²SCAN response to a field in VASP, 4 runs (99 to 102 atoms): 1,263 to 1,694 s each on 16 vCPUs (AMD EPYC).", "r²SCAN+rVV10 force constants in VASP, 4 runs (99 to 102 atoms): 577 to 804 s each on 16 vCPUs (AMD EPYC).", "r²SCAN+rVV10 elastic constants in VASP, 6 runs (99 to 102 atoms): 670 to 1,300 s each on 16 vCPUs (AMD EPYC).", "HSE06 levels in VASP, 4 runs (99 to 102 atoms): 113 to 207 s each on 16 vCPUs (AMD EPYC, Intel Xeon).", "r²SCAN optical spectrum in VASP, 4 runs (99 to 102 atoms): 429 to 822 s each on 16 vCPUs (AMD EPYC, Intel Xeon).", "r²SCAN response to a field in VASP (again, by damped steps, as the Born charges had missed their sum rule) (99 atoms): 1,649 s on 16 vCPUs (AMD EPYC)."]}